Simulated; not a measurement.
{"formula": "BaHfOS2", "space_group": "P4/mmm", "property": "Seebeck coefficient against doping and temperature", "of": {"carriers": "holes"}, "method": {"name": "Boltzmann equation at a constant relaxation time, on HSE06's bands with spin–orbit coupling", "program": "The DFT code and BoltzTraP2 26.3.1", "known_error": "In our only tests with gaps over 1 eV in r²SCAN, on three oxides and TiCoSb, whose gaps reach 2.2 eV, it fell short of all 14 measured coefficients, typically by a third. Our tests had bands that were fitted to HSE06's levels at fewer k-points."}, "notes": ["Each mass is that of one parabolic band with as many holes and the same conductivity or Seebeck coefficient.", "The values without an axis are for grains of all orientations side by side.", "While one sign of carrier conducts, the coefficient depends on how the relaxation time changes with energy, and not on its length. The second set of values has scattering in proportion to the density of states, which in doped crystals missed measurements by more, nearly always falling short, and sometimes had the wrong sign.", "Doping only moves the Fermi level in the static crystal's bands, which is crude at 10²¹ per cm³. Phonon drag and polarons are left out, and whether the crystal can be so doped or so heated isn't calculated.", "The remaining notes are on the crystal's structure and ground state.", "The gap in r²SCAN is typically 20 to 30% too narrow, by our tests."], "values": {"net_doping_per_cm3": [1e+18, 1e+19, 1e+20, 1e+21], "seebeck_coefficient_microvolt_per_K": {"300 K": [482, 291, 146, 74], "600 K": [644, 448, 268, 140], "900 K": [744, 547, 355, 194]}, "seebeck_coefficient_with_scattering_by_density_of_states_microvolt_per_K": {"300 K": [394, 201, 50, 21], "600 K": [515, 318, 140, 46], "900 K": [601, 403, 214, 79]}, "seebeck_coefficient_by_axis_microvolt_per_K": {"a": {"300 K": [480, 288, 141, 69], "600 K": [635, 438, 258, 133], "900 K": [733, 536, 345, 187]}, "c": {"300 K": [516, 329, 200, 94], "600 K": [716, 520, 333, 169], "900 K": [800, 602, 406, 224]}}, "conductivity_over_relaxation_time_1e18_per_ohm_m_s": {"300 K": [0.041, 0.4, 3.4, 25], "600 K": [0.031, 0.31, 2.9, 24], "900 K": [0.026, 0.26, 2.5, 23]}, "conductivity_over_relaxation_time_by_axis_1e18_per_ohm_m_s": {"a": {"300 K": [0.057, 0.56, 4.6, 31], "600 K": [0.041, 0.4, 3.8, 29], "900 K": [0.033, 0.32, 3.2, 27]}, "c": {"300 K": [0.0092, 0.091, 0.92, 14], "600 K": [0.011, 0.11, 1.2, 14], "900 K": [0.013, 0.13, 1.3, 14]}}, "undoped_seebeck_coefficient_microvolt_per_K": {"900 K": -619}, "undoped_seebeck_coefficient_with_scattering_by_density_of_states_microvolt_per_K": {"900 K": -1086}, "undoped_seebeck_coefficient_by_axis_microvolt_per_K": {"a": {"900 K": -683}, "c": {"900 K": 186}}, "undoped_conductivity_over_relaxation_time_1e18_per_ohm_m_s": {"900 K": 2.5e-05}, "undoped_conductivity_over_relaxation_time_by_axis_1e18_per_ohm_m_s": {"a": {"900 K": 3.5e-05}, "c": {"900 K": 5.6e-06}}, "undoped_carriers_of_each_sign_per_cm3": {"900 K": 230000000000000.0}, "fermi_level_below_the_valence_band_top_eV": {"300 K": [-0.08, -0.01, 0.07, 0.22], "600 K": [-0.23, -0.11, 0.02, 0.19], "900 K": [-0.43, -0.25, -0.06, 0.15]}, "conductivity_mass_in_electron_masses": {"300 K": [0.68, 0.7, 0.83, 1.1], "600 K": [0.91, 0.92, 0.97, 1.2], "900 K": [1.1, 1.1, 1.1, 1.2]}, "seebeck_mass_in_electron_masses": {"300 K": [0.92, 0.95, 1.3, 2.5], "600 K": [1.6, 1.6, 1.8, 2.8], "900 K": [2.3, 2.3, 2.4, 3.0]}, "highest_power_factor_over_relaxation_time_1e10_W_per_m_K2_s": {"300 K": 14, "600 K": 48, "900 K": 86}, "doping_at_that_power_factor_per_cm3": {"300 K": 1e+21, "600 K": 1e+21, "900 K": 1e+21}, "seebeck_coefficient_at_that_power_factor_microvolt_per_K": {"300 K": 74, "600 K": 140, "900 K": 194}, "with_a_coefficient_of_at_least_100_microvolt_per_K": {"highest_power_factor_over_relaxation_time_1e10_W_per_m_K2_s": {"300 K": 10}, "doping_at_that_power_factor_per_cm3": {"300 K": 4e+20}, "seebeck_coefficient_at_that_power_factor_microvolt_per_K": {"300 K": 101}}, "gap_of_these_bands_eV": 2.02}, "structure": {"cell": {"a": 5.128, "c": 4.062}, "sites": [["Ba", "1a", 0, 0, 0], ["Hf", "1d", 0.5, 0.5, 0.5], ["O", "1c", 0.5, 0.5, 0], ["S", "2e", 0, 0.5, 0.5]], "relaxed_in": "r²SCAN", "starting_structure": "a calculated one from the Alexandria database"}, "ground_state": {"method": "r²SCAN", "program": "dft", "energy_above_hull_meV_per_atom": 89, "magnetic_order": "none"}, "notes_on_the_results": {"notes": ["HSE06's levels were calculated at every k-point. A rough fit to them, from r²SCAN's bands, served only to choose the first of those k-points.", "The bands have a gap of 2.02 eV, against a gap of 1.51 eV in r²SCAN with spin–orbit coupling.", "Within 0.3 eV of their top, the valence bands have maxima at A (one valley), at Γ (one valley, 0.08 eV lower), at Γ (one valley, 0.15 eV lower), at A (one valley, 0.20 eV lower) and further off at other points. Valleys with a barrier of under 15 meV between them count as one. Where two bands cross, the interpolation can make the crossing look like a valley.", "The sums count the calculated bands' states within 1.2 eV of the band edges, with BoltzTraP2's limit on the Fermi function's argument (fd._FD_XMAX) set to 60. For the second set, our script finds the mean squared velocity at each energy in bins of 0.005 meV, on up to eight randomly shifted k-meshes.", "BoltzTraP2 interpolated the bands from 191 k-points that symmetry leaves distinct, and misses further points near the edges by about 1 meV. As a check, the sums were repeated with those further points in the interpolation, with other random shifts. That changes the given tables of Seebeck coefficients and conductivities by 1% or less, with a coefficient's size taken as at least 86 μV/K and at most 500.", "The undoped values hang on the gap, and the coefficient above all on the assumption that electrons and holes have the same relaxation time. At 900 K they hold only for a perfect crystal, since a real one's defects can outnumber so few carriers. At 300 and 600 K so few carriers cross the gap that they aren't given.", "The highest power factor is sought among the dopings of 10¹⁷ to 10²¹ per cm³ that give the coefficient the carriers' own sign, and leave the Fermi level within 0.5 eV of the gap. At 300, 600 and 900 K it is still rising at one of those limits. At 300 K its coefficient is under 100 μV/K in size, so the carriers' own conduction of heat would leave a poor thermoelectric."]}, "run_times": {"this_property": ["r²SCAN+SOC single point with band energies, 3 runs (5 atoms, 96 k-points): from 6 s (bands at 7 k-points) to 12 s (bands at 48 k-points) on 4 vCPUs (AMD EPYC), summing to 26 s.", "r²SCAN+SOC single point with band energies, 2 runs (5 atoms, 96 k-points): 6 s (bands at 64 k-points) and 11 s (bands at 143 k-points) on 16 vCPUs (Intel Xeon).", "Gaussian-process model of a hybrid's correction to the bands, 4 runs: 1 s each on 4 vCPUs (AMD EPYC), summing to 4 s.", "HSE06+SOC single point with band energies, 3 runs (5 atoms, 54 k-points, light settings): from 23 s (bands at 28 k-points) to 53 s (bands at 20 k-points) on 16 vCPUs, summing to 1.8 min.", "HSE06+SOC single point with band energies, 2 runs (5 atoms, 54 k-points, light settings): 27 s (bands at 12 k-points) and 3.6 min (bands at 211 k-points) on 16 vCPUs (Intel Xeon).", "BoltzTraP2, band interpolation and Boltzmann transport, 2 runs (5 atoms, 6 bands): 10 s (223 irreducible k-points) and 11 s (191 irreducible k-points) on 4 vCPUs (AMD EPYC).", "BoltzTraP2, band interpolation and search for valleys (5 atoms, 6 bands, 191 irreducible k-points): 5 s on 4 vCPUs (AMD EPYC).", "Together these used 1.7 vCPU-hours."]}}